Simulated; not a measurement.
{"formula": "Ag12GaAl3", "space_group": "P4/mmm", "property": "relaxed structure and formation energy", "method": {"name": "r²SCAN", "program": "dft", "known_error": "On alloys and other crystals with few anions or none in our tests, it missed measured formation enthalpies by 0.05 eV per atom and volumes by 1.5% on average. Its competing phases and elements may have used any of our builds. Put on one zero, their energies agreed within 0.13 meV per atom in nine of ten, but about one magnetic run in fifty ended in another state."}, "notes": ["A learned potential took the relaxation's first steps, and DFT finished it. No distortion of lower symmetry was looked for, except any that an order of spins or orbitals brings, so the crystal may be unstable against one.", "The hull is built from a list of measured and predicted phases of these elements, in the same method. Most of those were relaxed by a learned potential and then loosely by DFT, which in a few left the potential's cell as it was.", "In our tests the cohesive energies of 22 transition metals missed by 0.4 eV per atom on average, and a compound carries its elements' errors in proportion.", "The states at the Fermi level are averaged over about 0.1 eV.", "A label such as Ag1 counts that element's sites, in the structure's order.", "The formation energy is relative to fcc Ag, α-Ga and fcc Al.", "Our list of phases has no other structure of this formula, so none was compared."], "values": {"formation_energy_eV_per_atom": -0.009, "energy_above_hull_meV_per_atom": 49, "cohesive_energy_eV_per_atom": 3.01, "band_gap_eV": 0.0, "states_at_fermi_level_per_eV_per_atom": 0.28, "unenhanced_sommerfeld_coefficient_mJ_per_K2_per_mol_of_atoms": 0.67, "density_g_per_cm3": 8.97, "volume_Å3_per_atom": 16.71, "magnetic_order": "none", "dimensions_of_bonding": 3, "is_polar": false, "nearest_neighbours_Å": {"Ag–Ag": 2.86, "Ag–Al": 2.86, "Ag–Ga": 2.87}, "neighbours": {"Ag1": "4 Ga at 2.87 Å and 8 Ag at 2.89 Å [cuboctahedron]", "Ag2, Ag3 and Ag5": "4 Al at 2.86 to 2.87 Å and 8 Ag at 2.86 to 2.87 Å [cuboctahedron]", "Ag4": "8 Ag (2 at 2.86, 4 at 2.87 and 2 at 2.89 Å), 2 Al at 2.87 Å and 2 Ga at 2.89 Å [cuboctahedron]", "Ga": "12 Ag (4 at 2.87 and 8 at 2.89 Å) [cuboctahedron]", "Al1 and Al2": "12 Ag at 2.86 to 2.87 Å [cuboctahedron]"}, "lowest_mixture_of_other_formulas": [{"formula": "Ag4Al", "space_group": "P2_13", "share_of_atoms": 0.938, "formation_energy_eV_per_atom": -0.062, "structure_is_by_analogy": true}, {"formula": "Ga", "share_of_atoms": 0.062}], "energy_above_that_mixture_meV_per_atom": 49}, "structure": {"cell": {"a": 4.052, "c": 16.283}, "sites": [["Ag", "1a", 0, 0, 0], ["Ag", "1b", 0, 0, 0.5], ["Ag", "2g", 0, 0, 0.2506], ["Ag", "4i", 0, 0.5, 0.1265], ["Ag", "4i", 0, 0.5, 0.3753], ["Ga", "1c", 0.5, 0.5, 0], ["Al", "1d", 0.5, 0.5, 0.5], ["Al", "2h", 0.5, 0.5, 0.251]], "relaxed_in": "r²SCAN", "before_relaxation": {"source": "a calculated one from the Alexandria database", "space_group": "P4/mmm", "cell": {"a": 4.08, "c": 16.554}, "sites": [["Ag", "1a", 0, 0, 0], ["Ag", "1b", 0, 0, 0.5], ["Ag", "2g", 0, 0, 0.2512], ["Ag", "4i", 0, 0.5, 0.1272], ["Ag", "4i", 0, 0.5, 0.3756], ["Ga", "1c", 0.5, 0.5, 0], ["Al", "1d", 0.5, 0.5, 0.5], ["Al", "2h", 0.5, 0.5, 0.2511]]}}, "notes_on_the_results": {"notes": ["No lower state came from starting with parallel spins."]}, "run_times": {"relaxation_and_ground_state": ["The learned potential PET-MAD, first guess at the structure, which DFT may not use (16 atoms): 12 s on 4 vCPUs (AMD EPYC).", "r²SCAN single point, 4 runs (16 atoms): from 10 s (32 k-points, spin-polarised) to 34 s (144 k-points, spin-polarised, light settings) on 4 vCPUs, summing to 73 s.", "r²SCAN single point (16 atoms, 864 k-points): 33 s on 16 vCPUs (Intel Xeon).", "r²SCAN relaxation, 2 runs (16 atoms, 6 steps): 11 s (243 k-points) and 40 s (864 k-points) on 16 vCPUs.", "r²SCAN single point with band energies (16 atoms, 196 k-points, bands at 103 k-points): 14 s on 16 vCPUs (Intel Xeon).", "Together these used 32 vCPU-minutes."]}}